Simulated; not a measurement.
{"formula": "InZr4N3", "space_group": "P6_3/mmc", "property": "optical response and colour of a metal", "method": {"name": "r²SCAN", "program": "dft", "known_error": "In our tests on 21 metals, its reflectance near 633 nm missed the measured one by 4 percentage points in the median, but by 19 to 28 in copper, TiN and AuAl₂, and in an earlier test by 38 in VN."}, "notes": ["The spectrum is that of independent particles, without local fields or spin–orbit coupling. The free electrons' damping isn't calculated, but taken as 0.1 eV. The transitions between bands are smeared by 0.1 eV, and their lifetimes, which would smooth peaks and dips, are left out.", "A reflectance is a flat surface's at normal incidence, and the colour is that of its mirror reflection in daylight. They and ε are means over polarisations. The film is free-standing and has that mean ε, and the sunlight is AM1.5G. The sphere is far smaller than the wavelength, and a value for a range is a mean over photon energy.", "The lowest plasmon is taken as the first energy at which ε₁ rises through zero with an ε₂ under 2, or under 5 if that zero is sharp. The strongest peak of energy loss can lie far higher. Over 8 eV ε₁ often grazes zero, so the plasmon can be many eV wide, and another zero could have counted. Its energy hasn't been tested against measurement."], "values": {"unscreened_plasma_energy_of_free_electrons_eV": 2.47, "polarisation_of_plasmon_and_onset": "none, as they are those of the mean ε", "lowest_plasmon_eV": 14.56, "interband_onset_eV": null, "reflectance_percent": {"450 nm": 58, "550 nm": 66, "633 nm": 62, "650 nm": 62}, "permittivity_at_633_nm": {"ε1": -4.3, "ε2": 25}, "interband_ε2": {"0.5 eV": 58, "0.75 eV": 51, "1 eV": 53, "1.25 eV": 46, "1.5 eV": 34, "2 eV": 25, "3 eV": 8.3, "5 eV": 7.4}, "plasmonic_quality_−ε1/ε2_at_633_nm": 0.17, "colour_CIELAB": {"L*": 84, "a*": -5, "b*": 6, "C*": 8}, "sunlight_absorbed_by_an_opaque_piece_percent": 37, "daylight_through_a_10_nm_film_percent": 20, "width_of_hyperbolic_range_eV": 0.0, "absorption_of_a_small_sphere_in_water_um2_per_um3": {"400 to 700 nm": 20, "700 to 1350 nm": 3.7}, "mean_interband_ε2_from_800_to_2500_nm": 48}, "structure": {"cell": {"a": 3.259, "c": 25.593}, "sites": [["In", "2c", "1/3", "2/3", 0.25], ["Zr", "4e", 0, 0, 0.1527], ["Zr", "4f", "1/3", "2/3", 0.0533], ["N", "2a", 0, 0, 0], ["N", "4f", "1/3", "2/3", 0.6028]], "relaxed_in": "r²SCAN", "starting_structure": "a calculated one from the Open Quantum Materials Database"}, "ground_state": {"method": "r²SCAN", "program": "dft", "energy_above_hull_meV_per_atom": 0, "magnetic_order": "none"}, "notes_on_the_results": {"notes": ["The mean ε₁ first rises through zero at 0.28 eV, but with an ε₂ of 97 that is too damped to count as a plasmon. The lowest zero that is sharp, or has little loss, is the plasmon at 14.56 eV.", "Up to 8 eV, the mean ε₂ of the transitions between bands has a local peak of 8.0 at 6.6 eV. It is already over 1 at 0.3 eV, the lowest energy that is looked at, so no onset is given. A clear window, in which it stays under 1 just above the plasmon, is looked for only where the plasmon lies under 5 eV.", "At 633 nm, by axis, ε is −8.9 + 21i across c and 5.0 + 32i along c. Depending on the polarisation, it reflects 64% across c and 59% along c, a contrast of 5 points.", "Between 0.5 and 5 eV, a small sphere of it in water absorbs with its most prominent peak at 3.64 eV, where its cross-section for each volume is 57 μm² per μm³ and ε is −1.8 + 5.7i for the polarisation that absorbs most. The sphere's plasmon needs ε₁ near −3.5 and a small ε₂.", "From 6.59 eV to 8 eV, the highest that is looked at, ε₁ is negative for one polarisation and positive for another, and that is the widest of several such stretches. But to count as hyperbolic it has to be larger in size than ε₂ in both, and no such range is 0.05 eV wide. Within that stretch it comes nearest at 6.70 eV, where ε is 0.88 + 6.5i across c and −1.4 + 9.3i along c."]}, "run_times": {"this_property": ["r²SCAN single point with independent-particle optics (16 atoms, 338 k-points, 112 empty bands): 29 min on 4 vCPUs (AMD EPYC)."]}}